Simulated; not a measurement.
{"fragment": "C2H6", "formula": "C2H6", "face": "TiSi(210)", "about": "Part of a network of reactions for the thermal atomic layer deposition of TiSi on itself. The slab was cut from the crystal at rev-vdW-DF2's lattice (a = 6.520, b = 3.632, c = 4.994 Å), and is 8.2 Å thick, with its lowest 56% of atoms held and Si outermost. In rev-vdW-DF2 it had the lowest surface energy of 38 endings of 9 low-index faces that aren't polar, each in its smallest cell, at chemical potentials midway between those of the film's equilibria with its two neighbouring solids. In rev-vdW-DF2's tests of this slab with Cl, CO and an adatom, a finer k-mesh than the energies' moved an energy of adsorption by up to 0.005 eV (0.3%), a wider cell (where the site was the same) by 0.006 eV (0.4%), and more held layers by 0.03 eV (1.6%), where the percentages are of those energies' mean size.", "method": "Plane-wave PAW DFT. rev-vdW-DF2 made the structures and vibrations, from starts that learned potentials proposed, and r²SCAN+rVV10, optB88-vdW and RPBE are single points on those structures. optB88-vdW is close kin to rev-vdW-DF2, so their agreement shows little, and RPBE has no dispersion, so it binds large fragments too weakly. A star marks what is adsorbed. Each fragment is alone in its cell on a clean face, where a film that grows is crowded and rough. Energies are electronic, with no zero-point energy unless they say so. The slab is Ti32Si32, with its lowest 36 atoms held, in a cell of 0.97 nm² by 25 Å, with a dipole correction. Its k-mesh is 2×2 shifted for structures and 3×3 shifted for energies, which are extrapolated from a Gaussian smearing of 0.2 eV. Each energy had a search for lower electronic states. rev-vdW-DF2's also tested for a magnet, and the other methods have spin only where it found one. Free molecules and solids were relaxed in rev-vdW-DF2 too, in cells and meshes of their own, and each method has one cutoff for them and the slab. Atoms count as bonded within 1.22 times the sum of their covalent radii plus 0.1 Å, and hollows of different stacking aren't told apart. Wavenumbers are with the slab held still, so by the reduced mass the stretch of a bond to one of its atoms is too low, by up to about half where that atom is much the lighter.", "search": "The learned potential PET-MAD relaxed 40 starts, which were made by docking it at random sites. It then tried 16 changes to the lowest. Another learned potential relaxed 96 more starts. DFT relaxed 5 of the proposed structures.", "known_errors": ["Against 9 binding energies of H, O and small molecules on Ru, Rh and Ir, derived from measurements, the mean absolute error was 0.33 eV (29% of the mean size) in rev-vdW-DF2, 0.49 (43%) in r²SCAN+rVV10, 0.33 (29%) in optB88-vdW and 0.29 (25%) in RPBE. In rev-vdW-DF2, all of them were too strong. RPBE's error is mostly that of NH₃ and two alkanes, which it binds too weakly or not at all. In rev-vdW-DF2, 7 differences between them of over 0.2 eV (0.61 on average) were 25% off, and 100% had the right sign. So rev-vdW-DF2 missed our pass mark (0.2 eV and 25%, with differences under 50% off and 85% right in sign). Trends between faces are barely tested. No measured case had a halogen, a precursor or a large ligand, or was on Mo or a compound.", "A random 75 early fragments were searched again, about three times as hard and from another seed. In rev-vdW-DF2 that found a state over 0.1 eV lower (3% of a mean formation energy) in 6 of them, by at most 0.8 eV. The larger ones among them had had about 50 to 65 starts on PET-MAD, where later ones have 112."], "adsorption_energy_eV": {"reaction": "C2H6(g) → C2H6*", "rev-vdW-DF2": -0.37, "r²SCAN+rVV10": -0.4, "optB88-vdW": -0.4, "RPBE": 0.12, "range": "0.52 eV, 161% of their mean size (0.03 eV without RPBE)", "signs": "differ, but only by RPBE's"}, "formation_energy_eV": {"reaction": "2 CH4(g) → C2H6* + H2(g)", "rev-vdW-DF2": 0.35, "r²SCAN+rVV10": 0.4, "optB88-vdW": 0.32, "RPBE": 0.95, "range": "0.63 eV, 125% of their mean size (0.08 eV without RPBE)", "signs": "agree"}, "desorption": {"about": "Whole, by detailed balance with an ideal gas, assuming that every collision sticks with no barrier, on 15 sites a nm². It may react sooner. The adsorbate's atoms vibrate harmonically on a rigid slab, with imaginary modes and those under 50 cm⁻¹ raised to that, which understates the entropy of what is loosely bound.", "°C": [200, 300, 400], "rev-vdW-DF2_zero_point_change_on_adsorbing_eV": 0.02, "free_energy_of_adsorption_at_10_Pa_eV": {"rev-vdW-DF2": [0.68, 0.89, 1.09], "r²SCAN+rVV10": [0.64, 0.85, 1.05], "optB88-vdW": [0.65, 0.86, 1.06]}, "log10_rate_constant_per_s": {"rev-vdW-DF2": [11.4, 11.9, 12.3], "r²SCAN+rVV10": [11.0, 11.6, 12.0], "optB88-vdW": [11.1, 11.7, 12.0], "range": [0.4, 0.3, 0.3]}, "unbound_at_this_structure_or_too_weakly_bound_for_a_rate_in": ["RPBE"]}, "in_rev-vdW-DF2": {"bonded": "no bond to the slab", "bonds_to_the_slab_Å": "none, and the nearest contact is 2.28 Å", "own_bonds_Å": {"C1–H2": 1.1, "C1–H3": 1.1, "C1–H4": 1.1, "C1–C5": 1.52, "C5–H6": 1.11, "C5–H7": 1.1, "C5–H8": 1.12}, "bader_charge_e": -0.05, "bader_charges_e": {"C1": 0.04, "H2": -0.0, "H3": -0.0, "H4": -0.0, "C5": -0.02, "H6": -0.03, "H7": 0.02, "H8": -0.04}, "work_function_eV": {"clean": 4.59, "with_it": 4.18}, "largest_move_of_a_slab_atom_Å": 0.1, "wavenumbers_cm-1": "25 59 91 112 149 189 345 785 834 988 1148 1195 1307 1363 1415 1443 1447 1481 2785 2857 2946 2994 3014 3014", "poses_and_their_eV_above_it_on_the_structures_mesh": [["no bond to the slab", 0.0], ["no bond to the slab", 0.07]], "structure_Å": "C1 0.00 0.00 3.36; H2 -0.06 0.78 4.12; H3 0.93 0.15 2.78; H4 0.08 -0.97 3.87; C5 -1.22 0.04 2.44; H6 -1.30 1.02 1.93; H7 -2.17 -0.11 2.98; H8 -1.17 -0.79 1.70"}, "run_times": ["a search for a fragment's poses with the learned potential PET-MAD (72 atoms): 202 s on 16 vCPUs (AMD EPYC).", "relaxations with a learned potential, and not DFT (72 atoms): 13 s on one shared H100.", "rev-vdW-DF2 relaxation of a slab, 6 runs (64 to 72 atoms): 52 to 481 s each on 16 vCPUs (AMD EPYC, Intel Xeon).", "rev-vdW-DF2 single point on a slab, with a search for lower electronic states, 3 runs (64 to 72 atoms): 60 to 227 s each on 16 vCPUs (AMD EPYC, Intel Xeon).", "r²SCAN+rVV10 single point on a slab, with a search for lower electronic states, 2 runs (64 to 72 atoms): 242 to 346 s each on 16 vCPUs (Intel Xeon).", "optB88-vdW single point on a slab, with a search for lower electronic states, 2 runs (64 to 72 atoms): 72 to 128 s each on 16 vCPUs (Intel Xeon).", "RPBE single point on a slab, with a search for lower electronic states, 2 runs (64 to 72 atoms): 24 to 32 s each on 16 vCPUs (AMD EPYC, Intel Xeon).", "rev-vdW-DF2 force constants of an adsorbate by finite differences in the DFT code, 2 runs (72 atoms): 415 to 985 s each on 16 vCPUs (Intel Xeon)."]}